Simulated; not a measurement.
{"subject": "Ge with Al on 0.463% of the Ge sites (2.0×10²⁰ cm⁻³)", "series": ["Dopants on 0.463% of the Ge sites of Ge (2.0×10²⁰ cm⁻³)", "Al in Ge"], "host": {"name": "Ge", "space_group": "Fd-3m", "conventional_vectors_ang": {"a": [5.676, 0.0, 0.0], "b": [0.0, 5.676, 0.0], "c": [0.0, 0.0, 5.676]}, "about": "Its lattice was relaxed beforehand in our DFT code, with r²SCAN. Its conduction edge is taken at L, whose valleys hold nearly all of its electrons, though at this lattice most of these methods put the valley at Γ a little lower.", "conduction_edge_at": "L", "valence_edge_at": "Γ"}, "cell": {"about": "One neutral dopant in a periodic cell with the undoped lattice, so the dopants form an ordered array, all of them substitutional, with no pairs, clusters or compensating defects. It doesn't show whether so much can be dissolved, or how much of it would be active in a real sample. In particular, one neutral dopant can't form a negative DX centre by taking another's electron.", "formula": "Ge215Al", "nearest_dopants_apart_ang": 17.0, "vectors_ang": [[17.029, 0.0, 0.0], [0.0, 17.029, 0.0], [0.0, 0.0, 17.029]]}, "structure": {"method": "r²SCAN in VASP 6.6.1 (our patched build), on a k-mesh of 3×3×3, through Γ, with our own optimiser. PBEsol first relaxed 6 starts with no symmetry in a cell of 64 atoms: the dopant on its site, with its neighbours moved out or in, with a bond broken in either of two ways, and shaken. r²SCAN then relaxed the lowest few there, each with the symmetry that it nearly had, and the best once more with no symmetry and a bond stretched. The lowest, and up to three others that might be lower at this concentration, were then relaxed in this cell. A form with less symmetry is taken only if it's lower by about 0.03 eV. In r²SCAN, a dopant whose valence differs from the replaced atom's began with a moment, and unless one is given lost it, or was lower without it. A hybrid's own relaxation, which wasn't run, might trap a carrier that this leaves free.", "site": "Ge site, beside 4 Ge", "point_group": "-43m", "keeps_the_site's_symmetry": true, "dopant's_move_ang": 0.0, "bonds_ang": ["Ge 2.451", "Ge 2.451", "Ge 2.451", "Ge 2.451"], "the_replaced_atom's_bonds_ang": ["Ge 2.458", "Ge 2.458", "Ge 2.458", "Ge 2.458"], "atoms_near_the_dopant_ang": ["Al 0.000 0.000 0.000", "Ge -1.415 -1.415 -1.415", "Ge -1.415 1.415 1.415", "Ge 1.415 -1.415 1.415", "Ge 1.415 1.415 -1.415", "Ge -0.022 2.839 2.839", "Ge 0.022 2.839 -2.839", "Ge 0.022 -2.839 2.839", "Ge -0.022 -2.839 -2.839", "Ge 2.839 -0.022 2.839", "Ge 2.839 0.022 -2.839", "Ge 2.839 2.839 -0.022", "Ge 2.839 -2.839 0.022", "Ge -2.839 0.022 2.839", "Ge -2.839 -0.022 -2.839", "Ge -2.839 2.839 0.022", "Ge -2.839 -2.839 -0.022"]}, "lattice_strain": {"method": "r²SCAN in VASP 6.6.1 (our patched build): the doped cell's stress, less the undoped cell's and corrected for the plane waves' cutoff and the forces left on its atoms, over the host's stiffness. This is the strain that would free the cell, to first order, averaged over the dopant's orientations. It includes the free carriers' own effect. The bands below are at the undoped lattice, and the gap's further change is the undoped host's under this strain, in r²SCAN.", "known_error": "Against measured lattices, for 17 dopants in Si, Ge, diamond, GaAs, GaSb and two oxides, the median error in the strain over the dopants' density was 0.25 Å³, or 9%, with every sign right, which passed our check. In those oxides, Nb's in SrTiO₃ was 1% too large, and Sn's in In₂O₃ 37% too small. It has no layered host.", "mean_linear_strain_percent": 0.013, "linear_strain_over_the_dopants'_density_ang3": 0.63, "gap's_further_change_eV": -0.001}, "bands": {"method": "Each method is a self-consistent run in VASP 6.6.1 (our patched build) on the structure above, with a Gaussian smearing of 0.08 eV and no spin–orbit coupling. Our own script unfolds its orbitals by projecting them on the host's Bloch states. A doped cell's band edge is where most of the weight of the host's edge state has gone, so the dopant's own states may lie in the gap beyond it. Where the dopant splits degenerate states, an edge or valley is the mean of those that fold onto one k-point of the cell. Changes are from the same cell with no dopant, and an edge's own shift is against the mean potential at the cores of the host's atoms beyond the dopant's neighbours. A share on an atom is that of the weight within all the atoms' spheres. Carriers count as free where over half of their orbital (or 35%, if that gives a whole number of them) lies on the host's few states nearest the edge, or nearly all on its nearest dozen, and the edge itself holds some. Two filled orbitals that share one such state evenly count as one. The plane waves reach 330 eV, with the PAW files Al_GW and Ge_GW. The undoped host's Fermi surface for that many carriers comes from fine k-meshes of its primitive cell, in the same method, at 0 K, and gives the rigid bands' values. The unfolded band's shift and slope at 4 pairs of k-points then give the values with the dopant, and those with the same carriers in a uniform background in its place. Those points lie away from the array's Bragg planes, on HSE06's surface for the nearest of 0.5, 1, 2 or 3 carriers in the cell. An ordered array also slows an orbital just by mixing in the host's states that it folds nearby, as a random alloy wouldn't. So the slope is divided by that which the same mixture of up to 14 of the nearest would have in the rigid bands. The Fermi level and the edges keep the array's repulsion between those states, except among nearly level ones, whose mean is taken. The optical mass is ne²/ε₀ωp², with ωp unscreened, so a measured plasma edge lies lower by about √ε∞. It has no enhancement by phonons. None of these functionals has the carriers' dynamical screening, which narrows a real doped crystal's gap, and only the hybrid has part of their exchange. The absorption edge is the lowest vertical transition that the carriers don't block, whether or not it's allowed, with no excitons or band tails. The band that holds no carriers is taken to shift as its edge does. The array folds host states near the valence edge onto each other, and the dopant's self-consistent potential mixes them. The scattering potential is the root-mean-square matrix element between those that first become nearly level, about 0.16 eV from the edge and 0.37 Å⁻¹ apart, times the cell's volume. Where a second band is nearly level at the same wavevector, the mean includes the element with it too, which may be zero by symmetry. In the Born approximation the rate of scattering between them goes as its square. It isn't a mobility, and says nothing of scattering between other states. It's left out where the dopant mixes them strongly with further levels.", "known_error": "The masses missed our check against measured plasma energies: for 10 pairs of host and dopant, HSE06's median error was 32%, and the meta-GGAs' 19 to 34%. In HSE06, Mo in In₂O₃ got no mass, and counts as a miss. P in Ge was within 1%, Sn in In₂O₃ about 10% too light, C in GaAs 45% too heavy, and Nb in SrTiO₃ 65% too light. Two labs' masses for Al in ZnO themselves differ by a factor of 1.8. The rise of the absorption edge, or of the Fermi level over the valence edge, missed our check: for 10 donors in oxides and GaN, HSE06's was always above the measured one, by a median of 0.24 eV, or 82%, and the meta-GGAs' by 0.23 to 0.29 eV. It had the right order in 39 of the 41 pairs of one lab's samples that differ by over 0.05 eV. The gap's narrowing by carriers missed our check: for Si in β-Ga₂O₃ and Zn in GaAs, HSE06 gave only about 12% of that inferred from measurements, and the meta-GGAs about 5%. In our tests on F in ZnO and Al in Si, a cutoff of 620 eV with finer grids moved the meta-GGAs' change of gap, Fermi level and mass by at most 1%. For Al in 54 atoms of Si, a finer k-mesh moved HSE06's by 3%, 1% and under 1%. The array's shape matters. For 147 dopants in two shapes of cell, scaled to one concentration, r²SCAN's change of gap differed by a median of 0.012 eV (28% of it), and for one in ten by over 0.04 eV, or more than its own size. Between two shapes of cell, for 120 donors and acceptors in r²SCAN, the dopant's effect on the Fermi level differed by a median of 0.006 eV (2% of its depth), and for one in ten by over 0.04 eV (9%). Its effect on the mass differed by under 4% of the mass for nine in ten.", "r²SCAN, a meta-GGA": {"k_mesh": "3×3×3, through Γ", "spin": "It was run without spin.", "outcome": "Each dopant gives 1 free hole to the host's valence band, or 2.0×10²⁰ cm⁻³.", "undoped_gap_eV": 0.448, "gap_change_eV": -0.004, "conduction_edge": {"shift_eV": 0.022, "weight_kept_percent": 99, "on_the_dopant_percent": 0.2, "split_between": [{"shift_eV": 0.011, "weight_percent": 75}, {"shift_eV": 0.055, "weight_percent": 24}]}, "valence_edge": {"shift_eV": 0.026, "weight_kept_percent": 99, "on_the_dopant_percent": 0.5}, "next_valleys": [{"band": "conduction", "at": "Γ", "from_the_edge_when_undoped_eV": -0.062, "change_eV": 0.011}, {"band": "conduction", "at": "0.81 of the way from Γ to X", "from_the_edge_when_undoped_eV": 0.346, "change_eV": -0.008}], "free_holes": {"with_the_dopant": {"fermi_level_below_the_valence_edge_eV": 0.151, "fermi_level_below_the_conduction_edge_eV": 0.595, "optical_mass_in_electron_masses": 0.253, "unscreened_plasma_energy_eV": 1.05}, "undoped_in_a_uniform_background": {"gap_change_eV": 0.002, "fermi_level_below_the_valence_edge_eV": 0.153, "absorption_edge's_rise_eV": 0.286, "optical_mass_in_electron_masses": 0.251, "unscreened_plasma_energy_eV": 1.05}, "undoped_with_rigid_bands": {"fermi_level_below_the_valence_edge_eV": 0.153, "absorption_edge's_rise_eV": 0.287, "optical_mass_in_electron_masses": 0.251, "unscreened_plasma_energy_eV": 1.05, "states_at_the_fermi_level_per_eV_cm3": 2.1e+21}, "rigid_bands'_change_with_spin_orbit_coupling": {"fermi_level's_depth_eV": 0.084, "optical_mass_percent": 21}}, "band_at_the_fermi_surface": {"slope_over_the_undoped_band's": 0.99, "at_each_pair_of_k_points": [1.0, 0.99, 0.99, 0.99], "with_only_the_seven_nearest_put_down_to_the_array": 0.99, "with_the_array's_own_slowing": 0.98, "weight_kept_percent": 98, "on_the_dopant_percent": 0.5, "mostly_in_its_shell": "p", "on_the_replaced_atom_when_undoped_percent": 0.5}, "scattering_potential_for_holes_eV_ang3": 61.0, "notes": ["It's given no absorption edge with the dopant, since the conduction band wasn't followed at that transition's k-point.", "In this method the undoped conduction band has another state 0.06 eV further into the gap than the edge that is followed, and so a narrower gap than is given."]}, "TASK, a meta-GGA made for band gaps": {"k_mesh": "3×3×3, through Γ", "spin": "It was run without spin.", "outcome": "Each dopant gives 1 free hole to the host's valence band, or 2.0×10²⁰ cm⁻³.", "undoped_gap_eV": 0.785, "gap_change_eV": -0.005, "conduction_edge": {"shift_eV": 0.023, "weight_kept_percent": 99, "on_the_dopant_percent": 0.2, "split_between": [{"shift_eV": 0.012, "weight_percent": 75}, {"shift_eV": 0.06, "weight_percent": 24}]}, "valence_edge": {"shift_eV": 0.028, "weight_kept_percent": 99, "on_the_dopant_percent": 0.4}, "next_valleys": [{"band": "conduction", "at": "Γ", "from_the_edge_when_undoped_eV": -0.077, "change_eV": 0.013}, {"band": "conduction", "at": "0.81 of the way from Γ to X", "from_the_edge_when_undoped_eV": 0.439, "change_eV": -0.01}], "free_holes": {"with_the_dopant": {"fermi_level_below_the_valence_edge_eV": 0.167, "fermi_level_below_the_conduction_edge_eV": 0.947, "optical_mass_in_electron_masses": 0.233, "unscreened_plasma_energy_eV": 1.1}, "undoped_in_a_uniform_background": {"gap_change_eV": 0.002, "fermi_level_below_the_valence_edge_eV": 0.169, "absorption_edge's_rise_eV": 0.306, "optical_mass_in_electron_masses": 0.231, "unscreened_plasma_energy_eV": 1.1}, "undoped_with_rigid_bands": {"fermi_level_below_the_valence_edge_eV": 0.17, "absorption_edge's_rise_eV": 0.307, "optical_mass_in_electron_masses": 0.231, "unscreened_plasma_energy_eV": 1.1, "states_at_the_fermi_level_per_eV_cm3": 1.9e+21}}, "band_at_the_fermi_surface": {"slope_over_the_undoped_band's": 0.99, "at_each_pair_of_k_points": [0.99, 0.99, 0.99, 0.99], "with_only_the_seven_nearest_put_down_to_the_array": 0.99, "with_the_array's_own_slowing": 0.98, "weight_kept_percent": 98, "on_the_dopant_percent": 0.5, "mostly_in_its_shell": "p", "on_the_replaced_atom_when_undoped_percent": 0.5}, "scattering_potential_for_holes_eV_ang3": 66.0, "notes": ["It's given no absorption edge with the dopant, since the conduction band wasn't followed at that transition's k-point.", "In this method the undoped conduction band has another state 0.08 eV further into the gap than the edge that is followed, and so a narrower gap than is given."]}, "LAK, a meta-GGA made for gaps and bonding": {"k_mesh": "3×3×3, through Γ", "spin": "It was run without spin.", "outcome": "Each dopant gives 1 free hole to the host's valence band, or 2.0×10²⁰ cm⁻³.", "undoped_gap_eV": 0.754, "gap_change_eV": -0.007, "conduction_edge": {"shift_eV": 0.021, "weight_kept_percent": 99, "on_the_dopant_percent": 0.2, "split_between": [{"shift_eV": 0.011, "weight_percent": 75}, {"shift_eV": 0.052, "weight_percent": 24}]}, "valence_edge": {"shift_eV": 0.029, "weight_kept_percent": 99, "on_the_dopant_percent": 0.5}, "next_valleys": [{"band": "conduction", "at": "Γ", "from_the_edge_when_undoped_eV": 0.032, "change_eV": 0.008}, {"band": "conduction", "at": "0.81 of the way from Γ to X", "from_the_edge_when_undoped_eV": 0.301, "change_eV": -0.007}], "free_holes": {"with_the_dopant": {"fermi_level_below_the_valence_edge_eV": 0.148, "fermi_level_below_the_conduction_edge_eV": 0.895, "optical_mass_in_electron_masses": 0.261, "unscreened_plasma_energy_eV": 1.03}, "undoped_in_a_uniform_background": {"gap_change_eV": 0.001, "fermi_level_below_the_valence_edge_eV": 0.15, "absorption_edge's_rise_eV": 0.269, "optical_mass_in_electron_masses": 0.26, "unscreened_plasma_energy_eV": 1.04}, "undoped_with_rigid_bands": {"fermi_level_below_the_valence_edge_eV": 0.15, "absorption_edge's_rise_eV": 0.272, "optical_mass_in_electron_masses": 0.26, "unscreened_plasma_energy_eV": 1.04, "states_at_the_fermi_level_per_eV_cm3": 2.1e+21}}, "band_at_the_fermi_surface": {"slope_over_the_undoped_band's": 0.99, "at_each_pair_of_k_points": [0.99, 0.99, 0.99, 0.99], "with_only_the_seven_nearest_put_down_to_the_array": 0.99, "with_the_array's_own_slowing": 0.98, "weight_kept_percent": 97, "on_the_dopant_percent": 0.6, "mostly_in_its_shell": "p", "on_the_replaced_atom_when_undoped_percent": 0.5}, "scattering_potential_for_holes_eV_ang3": 66.0, "notes": ["It's given no absorption edge with the dopant, since the conduction band wasn't followed at that transition's k-point."]}, "no_result": {"HSE06": "It wasn't run in this cell."}, "agreement": "The methods agree on the number of free carriers. At the undoped lattice the gap changes by no more than 0.01 eV in r²SCAN, TASK and LAK. Against the rigid bands', the optical mass changes by no more than 8% in r²SCAN, TASK and LAK."}, "run_times": ["PBEsol relaxation of a doped cell in VASP, 6 runs (64 atoms): 160 to 340 s each on 8 vCPUs (AMD EPYC, Intel Xeon).", "r²SCAN relaxation of a doped cell in VASP (64 atoms): 268 s on 16 vCPUs (AMD EPYC).", "r²SCAN relaxation of a doped cell in VASP, 2 runs (64 to 216 atoms): 988 to 3,213 s each on 32 vCPUs (AMD EPYC).", "r²SCAN bands of the doped cell in VASP (216 atoms): 2,674 s on 32 vCPUs (AMD EPYC).", "r²SCAN bands of the undoped cell in VASP (216 atoms): 2,544 s on 32 vCPUs (Intel Xeon).", "r²SCAN bands of the undoped cell with carriers in a uniform background in VASP (216 atoms): 2,315 s on 32 vCPUs (Intel Xeon).", "TASK bands of the doped cell in VASP (216 atoms): 2,409 s on 32 vCPUs (AMD EPYC).", "TASK bands of the undoped cell in VASP (216 atoms): 3,179 s on 32 vCPUs (Intel Xeon).", "TASK bands of the undoped cell with carriers in a uniform background in VASP (216 atoms): 3,436 s on 32 vCPUs (AMD EPYC).", "LAK bands of the doped cell in VASP (216 atoms): 2,696 s on 32 vCPUs (Intel Xeon).", "LAK bands of the undoped cell in VASP (216 atoms): 3,283 s on 32 vCPUs (AMD EPYC).", "LAK bands of the undoped cell with carriers in a uniform background in VASP (216 atoms): 2,224 s on 32 vCPUs (AMD EPYC).", "r²SCAN stress of the doped cell in VASP (216 atoms): 2,315 s on 32 vCPUs (AMD EPYC).", "r²SCAN stress of the undoped cell in VASP (216 atoms): 2,072 s on 32 vCPUs (AMD EPYC)."]}